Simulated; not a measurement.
{"formula": "La2CoRhSi4", "space_group": "Amm2", "property": "orbital make-up of the electronic states", "method": {"name": "r²SCAN, with Löwdin's projections of the states", "program": "our DFT code", "known_error": "In our tests on 61 crystals, our DFT code and VASP agreed within 0.05 eV on a centre and 1 point on a share nine times in ten, but another choice of orbitals often changes a share by 10 to 60% of itself, and typically moves a centre by 0.1 eV, or by 0.3 for an early metal's d and 0.7 for a metal's p."}, "notes": ["Our DFT code projects the states on free atoms' orbitals, made orthogonal by Löwdin's method, and our own script averages over energy, so counts and shares are approximate.", "A shell's centre is the mean energy of the middle 80% of its filled states, over all its element's atoms, and its marks are the means around their 10% and 90% points. Its count includes its share of the bonds, so a formally empty shell has one too.", "Energies are from the Fermi level, and states are counted down to −12 eV, or −17 for La 5d and Si 3p. A shell may have gaps between its marks, so its centre is a mean and needn't be a level. Weight in a distant band can pull a mark far out, and the centre too.", "Densities of states are of both spins, and are converged to about 5%, except beside narrow peaks and in dips. Those at the Fermi level are averaged over about 0.1 eV, so beside a steep edge they take in its tail.", "The rest of the states lies in shells that aren't named, such as most elements' outer s, or in no orbital, as between the atoms. Most metals' empty p shells aren't projected on, so their neighbours' counts and shares take in part of that weight.", "The d shell of La is wide enough to take in part of the neighbours' states, so its weight in the filled states and at the Fermi level can be too high.", "The f shell of La is empty in the free atom, so its count is mixed in from other states, and its weight in the filled states and at the Fermi level depends much on the projection.", "The remaining notes are on the crystal's structure and ground state.", "r²SCAN puts the magnetic metals Cr, Fe and Co too low in energy beside many of their compounds, so one that has been made can seem unstable, most of all where that element is among its competing phases.", "r²SCAN can give a metal moments that are too large, or that the real one lacks, and can choose the wrong order."], "structure": {"cell": {"a": 4.102, "b": 4.24, "c": 17.115}, "sites": [["La", "2a", 0, 0, 0], ["La", "2b", 0.5, 0, 0.2091], ["Co", "2a", 0, 0, 0.3544], ["Rh", "2b", 0.5, 0, 0.8549], ["Si", "2a", 0, 0, 0.6416], ["Si", "2a", 0, 0, 0.7887], ["Si", "2b", 0.5, 0, 0.4198], ["Si", "2b", 0.5, 0, 0.5671]], "relaxed_in": "r²SCAN", "starting_structure": "a calculated one from the Open Quantum Materials Database"}, "values": {"filled_shells": {"La 5d": {"electrons_per_atom": 2.3, "centre_eV": -2.67, "lower_mark_eV": -8.3, "upper_mark_eV": -0.4}, "La 4f": {"electrons_per_atom": 0.2, "centre_eV": -2.01, "lower_mark_eV": -5.8, "upper_mark_eV": -0.3}, "Co 3d": {"electrons_per_atom": 7.9, "centre_eV": -1.98, "lower_mark_eV": -3.7, "upper_mark_eV": -0.7}, "Rh 4d": {"electrons_per_atom": 8.4, "centre_eV": -3.23, "lower_mark_eV": -5.2, "upper_mark_eV": -1.3}, "Si 3p": {"electrons_per_atom": 2.8, "centre_eV": -3.53, "lower_mark_eV": -7.9, "upper_mark_eV": -1.1}}, "states_at_the_fermi_level_per_eV_per_atom": 0.49, "mean_states_per_eV_per_atom_in_ranges_from_the_fermi_level": {"−1.5 to 0 eV": 0.66, "−0.3 to 0 eV": 0.46, "0 to 0.3 eV": 0.37, "0 to 1.5 eV": 0.49}, "shares_at_the_fermi_level_percent": {"La 5d": 34, "Si 3p": 24, "Co 3d": 16, "Rh 4d": 11, "La 4f": 4, "the rest": 11}, "states_at_the_fermi_level_per_eV_per_atom_of_its_element": {"La 5d": 0.67, "La 4f": 0.082, "Co 3d": 0.61, "Rh 4d": 0.43, "Si 3p": 0.23}}, "ground_state": {"method": "r²SCAN", "program": "our DFT code", "energy_above_hull_meV_per_atom": 21, "magnetic_order": "antiferromagnetic"}, "notes_on_the_results": {"notes": ["Within 1.5 eV of the Fermi level the density of states, per eV and atom and averaged over about 0.1 eV, is highest (0.99) at −1.15 eV. Within 1.5 eV of the Fermi level it is lowest (0.31) at +0.30 eV."]}, "run_times": {"this_property": ["Our DFT code, r²SCAN single point with density of states (16 atoms, 144 k-points, 1,152-point k-mesh for the density of states, spin-polarised): 4.8 min on 16 vCPUs (AMD EPYC)."]}}